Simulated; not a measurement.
{"material": "amorphous Al₆₈Hf₂₇La₅ oxide", "family": "amorphous high-κ oxides", "design": {"base": "Al", "second": "La", "second_percent": 5, "third": "Hf", "third_percent": 27, "fourth": null, "fourth_percent": 0, "nitrogen": 0}, "nominal_atomic_percent": {"Al": 25.81, "Hf": 10.25, "La": 1.9, "O": 62.05}, "method": "One cell of this glass, which learned potentials quenched from the melt and DFT then relaxed. One cell's values scatter about the glass's. Springs kept the hot anions from pairing. So fast a quench leaves more disorder than a real glass has, and the composition may really crystallise or unmix. VASP then calculated the cells in r²SCAN+rVV10 at one k-point, without spin. A cell counts as relaxed if no force is over 0.15 eV/Å. A learned potential proposes how the ions follow a strain or a field, and directions in which it slides are pinned. That can leave one cell's modulus a fifth too high. The moduli are Voigt's averages, an upper bound. Neighbours are counted within 1.32 times the cation's usual distance to its three nearest anions, and their means are over the cations. The mean bond length averages each kind of bond's median. The formation energy is from the elements' crystals and molecules, whose runs had their own cutoff and k-meshes, with no correction. The electrons' responses are plain r²SCAN's. The spectrum is of independent electrons on a finer mesh, with the empty bands raised by HSE06's shift. Tauc's line is fitted where α is 30,000 to 200,000 per cm, and no gap is given where it ends well below the cells' lowest transitions. The index is at 633 nm, from ε∞ in a finite field, with that spectrum's dispersion.", "check_against_measurements": {"summary": "Against measurements on dense films and bulk glasses of oxides and oxynitrides, this method's mean error, and its root-mean-square error in a change, were: density 1% low and 5% (45 cases); Young's modulus 18% low and 21% (29 cases); index 1% high and 3% (34 cases); dielectric constant κ 3% low and 37% (76 cases); Tauc gap 13% low and 23% (31 cases, and 1 with no value). Over amorphous materials of all sorts, they were 1% high and 2% for 50 bond lengths, and 1% high and 13% for 53 coordination numbers. No formation energy or thermal conductivity was compared.", "properties": {"density": {"bar": "met", "least_change_taken_as_resolved": "12%"}, "Young's modulus": {"bar": "missed, with an error in a change of 21% (23% among films), against a bar of 11% and 64% for predicting no change", "least_change_taken_as_resolved": "26%"}, "refractive index": {"bar": "missed, with an error in a change of 4.1% among films, against a bar of 3.5% and 19% for predicting no change", "least_change_taken_as_resolved": "7%"}, "dielectric constant κ": {"bar": "missed, with an error in a change of 37% (45% among films), against a bar of 15% and 90% for predicting no change", "least_change_taken_as_resolved": "57%"}, "Tauc gap": {"bar": "missed, with an error in a change of 23%, against a bar of 9% and 39% for predicting no change", "least_change_taken_as_resolved": "26%"}, "mean bond length": {"bar": "missed, with an error in a change of 2.7% among films, against a bar of 2% and 22% for predicting no change", "least_change_taken_as_resolved": "4%"}, "mean coordination number": {"bar": "missed, with an error in a change of 13% (15% among films), against a bar of 10% and 69% for predicting no change", "least_change_taken_as_resolved": "17%"}}}, "atoms_in_the_cell": {"Al": 26, "Hf": 10, "La": 2, "O": 62}, "density_g_per_cm3": 5.453, "youngs_modulus_gpa": 134.698, "mean_coordination": 5.158, "mean_bond_length_angstrom": 1.972, "formation_energy_ev_per_atom": -3.378, "bulk_modulus_gpa": 120.222, "shear_modulus_gpa": 51.284, "failures": [], "structure_from_the_learned_potential": {"cubic_cell_side_angstrom": 10.453, "positions_angstrom": {"Al": [[7.567, 6.058, 3.661], [5.45, 5.976, 1.225], [0.466, 7.206, 1.274], [9.515, 6.232, 6.006], [4.916, 3.678, 9.347], [4.418, 0.388, 3.144], [2.798, 5.398, 2.837], [6.344, 2.23, 4.74], [4.706, 3.275, 2.684], [4.355, 10.298, 6.114], [0.292, 1.903, 1.069], [6.795, 5.781, 8.957], [8.259, 7.098, 0.977], [4.744, 9.053, 0.925], [0.989, 10.056, 6.371], [7.354, 9.059, 9.495], [5.144, 4.838, 5.268], [7.482, 4.158, 7.039], [9.815, 5.473, 8.992], [7.917, 3.106, 2.243], [9.931, 8.504, 8.021], [5.017, 0.61, 9.063], [9.668, 0.481, 9.405], [1.913, 9.907, 2.365], [10.39, 8.047, 3.913], [2.673, 4.665, 7.208]], "Hf": [[10.451, 4.728, 3.208], [1.773, 2.407, 9.076], [2.718, 7.342, 5.791], [6.425, 7.689, 6.043], [9.693, 1.317, 3.842], [10.235, 2.911, 6.721], [7.556, 9.769, 2.98], [7.589, 2.62, 9.52], [2.217, 9.585, 9.581], [7.641, 0.158, 6.783]], "La": [[2.933, 6.427, 9.779], [2.409, 2.091, 4.57]], "O": [[7.927, 8.828, 1.301], [5.34, 5.329, 9.998], [7.229, 7.225, 9.895], [9.781, 2.951, 2.227], [4.275, 4.816, 1.915], [0.972, 8.449, 2.491], [6.428, 3.686, 5.691], [6.816, 6.014, 7.203], [5.019, 0.968, 4.772], [6.202, 3.795, 8.242], [0.431, 4.139, 8.489], [6.965, 6.339, 1.994], [8.287, 7.073, 5.024], [7.863, 1.359, 5.056], [5.507, 2.101, 9.885], [4.442, 8.469, 6.025], [8.109, 1.133, 2.468], [0.791, 0.468, 10.387], [2.691, 0.244, 6.344], [1.113, 9.15, 7.925], [10.324, 3.162, 4.662], [9.409, 9.608, 3.816], [7.769, 0.508, 8.913], [1.968, 6.27, 7.381], [4.054, 5.439, 6.455], [0.24, 6.236, 4.683], [8.246, 4.695, 8.95], [1.504, 2.977, 0.408], [1.335, 7.923, 10.364], [3.126, 9.798, 1.05], [5.542, 9.756, 2.394], [4.445, 7.358, 1.09], [0.23, 1.401, 8.126], [5.499, 0.476, 7.342], [6.339, 2.811, 3.075], [0.321, 1.023, 5.545], [9.412, 9.68, 6.791], [1.902, 3.188, 6.675], [9.732, 6.801, 7.694], [3.243, 0.928, 9.086], [5.992, 6.192, 4.526], [8.289, 2.457, 7.418], [3.647, 8.36, 9.038], [1.448, 5.827, 1.763], [3.079, 6.542, 4.097], [9.278, 1.913, 10.399], [9.242, 9.144, 9.482], [3.847, 1.836, 2.383], [9.717, 6.345, 0.109], [7.069, 8.748, 7.665], [7.274, 3.62, 0.734], [4.245, 3.692, 4.33], [1.083, 8.545, 5.33], [0.843, 0.925, 2.561], [6.901, 9.388, 5.067], [9.076, 4.608, 6.365], [9.47, 6.899, 2.523], [2.965, 10.126, 3.732], [8.344, 4.527, 3.386], [3.275, 3.953, 8.79], [5.722, 9.736, 10.054], [1.863, 4.025, 3.382]]}}, "structure_relaxed_by_dft": {"cubic_cell_side_angstrom": 10.458, "positions_angstrom": {"Al": [[7.57, 6.057, 3.666], [5.464, 5.978, 1.221], [0.474, 7.216, 1.276], [9.519, 6.23, 6.01], [4.917, 3.673, 9.352], [4.422, 0.389, 3.146], [2.812, 5.4, 2.845], [6.352, 2.227, 4.746], [4.711, 3.282, 2.686], [4.353, 10.294, 6.114], [0.294, 1.907, 1.072], [6.795, 5.775, 8.962], [8.267, 7.102, 0.979], [4.75, 9.062, 0.934], [0.98, 10.059, 6.373], [7.355, 9.059, 9.503], [5.143, 4.848, 5.274], [7.482, 4.151, 7.042], [9.818, 5.471, 8.995], [7.92, 3.116, 2.248], [9.927, 8.504, 8.026], [5.016, 0.602, 9.061], [9.672, 0.481, 9.412], [1.916, 9.919, 2.362], [10.399, 8.062, 3.914], [2.673, 4.672, 7.217]], "Hf": [[0.005, 4.738, 3.198], [1.77, 2.409, 9.074], [2.72, 7.341, 5.799], [6.433, 7.695, 6.051], [9.699, 1.326, 3.842], [10.239, 2.911, 6.716], [7.559, 9.779, 2.992], [7.593, 2.616, 9.53], [2.218, 9.589, 9.576], [7.648, 0.162, 6.791]], "La": [[2.942, 6.429, 9.794], [2.404, 2.092, 4.575]], "O": [[7.926, 8.83, 1.311], [5.341, 5.324, 10.002], [7.236, 7.221, 9.9], [9.786, 2.958, 2.226], [4.289, 4.825, 1.921], [0.97, 8.465, 2.488], [6.412, 3.68, 5.705], [6.805, 6.01, 7.206], [5.022, 0.969, 4.777], [6.207, 3.794, 8.252], [0.423, 4.132, 8.497], [6.977, 6.331, 1.997], [8.287, 7.071, 5.03], [7.872, 1.359, 5.062], [5.516, 2.092, 9.877], [4.449, 8.47, 6.021], [8.104, 1.145, 2.482], [0.796, 0.469, 10.387], [2.687, 0.235, 6.358], [1.103, 9.152, 7.928], [10.352, 3.163, 4.658], [9.413, 9.62, 3.821], [7.769, 0.507, 8.921], [1.956, 6.273, 7.396], [4.039, 5.462, 6.448], [0.239, 6.235, 4.688], [8.25, 4.691, 8.946], [1.509, 2.98, 0.409], [1.338, 7.927, 10.363], [3.126, 9.795, 1.044], [5.546, 9.764, 2.397], [4.462, 7.364, 1.089], [0.226, 1.399, 8.126], [5.504, 0.464, 7.341], [6.347, 2.836, 3.092], [0.321, 1.028, 5.548], [9.416, 9.681, 6.793], [1.901, 3.193, 6.689], [9.725, 6.799, 7.7], [3.248, 0.924, 9.083], [5.998, 6.191, 4.53], [8.29, 2.451, 7.418], [3.648, 8.36, 9.028], [1.461, 5.839, 1.768], [3.075, 6.562, 4.095], [9.28, 1.906, 10.417], [9.242, 9.152, 9.487], [3.866, 1.838, 2.377], [9.725, 6.348, 0.111], [7.08, 8.748, 7.671], [7.275, 3.632, 0.735], [4.23, 3.721, 4.323], [1.081, 8.549, 5.328], [0.839, 0.924, 2.554], [6.91, 9.391, 5.061], [9.076, 4.605, 6.365], [9.484, 6.904, 2.525], [2.961, 10.146, 3.732], [8.357, 4.528, 3.397], [3.279, 3.953, 8.793], [5.718, 9.733, 10.053], [1.863, 4.029, 3.374]]}}, "run_times": ["melt and quench on the learned potential PET-MAD-S 1.6 (with VASP's single points, to correct its pressure), 6 runs (100 to 103 atoms): 7,038 to 7,740 s each on 4 vCPUs (AMD EPYC).", "r²SCAN+rVV10 relaxation in VASP, 6 runs (100 to 103 atoms): 276 to 855 s each on 16 vCPUs (AMD EPYC, Intel Xeon).", "r²SCAN response to a field in VASP, 4 runs (100 to 103 atoms): 744 to 2,358 s each on 16 vCPUs (AMD EPYC, Intel Xeon).", "r²SCAN+rVV10 force constants in VASP, 4 runs (100 to 103 atoms): 544 to 858 s each on 16 vCPUs (AMD EPYC).", "r²SCAN+rVV10 elastic constants in VASP, 6 runs (100 to 103 atoms): 715 to 1,342 s each on 16 vCPUs (AMD EPYC).", "HSE06 levels in VASP, 4 runs (100 to 103 atoms): 125 to 291 s each on 16 vCPUs (AMD EPYC, Intel Xeon).", "r²SCAN optical spectrum in VASP, 4 runs (100 to 103 atoms): 543 to 731 s each on 16 vCPUs (AMD EPYC)."]}